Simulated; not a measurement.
{"formula": "Ag2PdO2", "space_group": "Immm", "property": "Raman spectrum", "method": {"name": "harmonic modes at Γ, from force constants, Born charges and Raman tensors by perturbation theory in r²SCAN, with Placzek's formula for a powder's areas at 532 nm and 300 K, off resonance", "program": "The DFT code, with our own scripts for the modes, their symmetries and their areas", "known_error": "In our tests on 40 insulators, half of 110 measured Raman lines were met within 1.4%, and nine in ten within 7%."}, "notes": ["Strongest means of largest area. Widths aren't calculated, and a narrow line may stand taller.", "Only a few kinds of bond are examined in naming a mode's motion, so it may also stretch others.", "The remaining notes are on the crystal's structure and ground state.", "r²SCAN puts Cu's and Ag's filled d levels too high, so such a compound's gap is typically 0.8 to 1.5 eV too narrow, and can close."], "caution": "Some of these results are doubtful; see the notes after them.", "structure": {"cell": {"a": 3.01, "b": 4.554, "c": 9.938}, "sites": [["Ag", "4i", 0, 0, 0.3576], ["Pd", "2a", 0, 0, 0], ["O", "4j", 0.5, 0, 0.1392]], "relaxed_in": "r²SCAN", "starting_structure": "a measured one from the Crystallography Open Database"}, "values": {"lines_allowed_by_symmetry": 6, "strongest_line_cm-1": null, "strongest_line_percent_of_area": null, "strongest_line_efficiency_1e-9_per_cm_per_sr": null, "total_efficiency_1e-9_per_cm_per_sr": null, "lines": [{"frequency_cm-1": 36, "symmetry": "B2g", "area_percent_of_strongest": null, "kinetic_energy_and_motion": "Ag 100%"}, {"frequency_cm-1": 53, "symmetry": "B3g", "area_percent_of_strongest": null, "kinetic_energy_and_motion": "Ag 84%, O 16%"}, {"frequency_cm-1": 125, "symmetry": "Ag", "area_percent_of_strongest": null, "kinetic_energy_and_motion": "Ag 100%"}, {"frequency_cm-1": 356, "symmetry": "B3g", "area_percent_of_strongest": null, "kinetic_energy_and_motion": "O 84%, Ag 16%"}, {"frequency_cm-1": 425, "symmetry": "B2g", "area_percent_of_strongest": null, "kinetic_energy_and_motion": "O 100%; stretches Pd–O"}, {"frequency_cm-1": 473, "symmetry": "Ag", "area_percent_of_strongest": null, "kinetic_energy_and_motion": "O 100%; stretches Pd–O"}], "optical_modes_by_where_symmetry_allows_them": {"Raman": "2Ag + 2B2g + 2B3g", "infrared": "2B1u + 2B2u + 2B3u"}, "mean_electronic_permittivity": 9.84}, "ground_state": {"method": "r²SCAN", "program": "dft", "energy_above_hull_meV_per_atom": 33, "magnetic_order": "none"}, "notes_on_the_results": {"notes": ["In r²SCAN the crystal has almost no gap, so any laser would be in resonance. So the lines' areas are unsettled, and nothing that rests on them counts as a value.", "Its lines under 50 cm⁻¹ aren't counted among the strongest, in the shares or in the efficiencies. They lie close to the laser's own line, and their areas go nearly as the inverse square of an unsure frequency. As calculated, and in percent of the strongest line above 50 cm⁻¹, the area is 49 at 36 cm⁻¹.", "By the unsettled areas, the line of largest area above 50 cm⁻¹, at 473 cm⁻¹ and of symmetry Ag, has an efficiency of 18333 × 10⁻⁹ per cm and steradian, and 80% of the area of all the lines above 50 cm⁻¹. Together, they have 23042 × 10⁻⁹ per cm and steradian.", "In the vibration at 473 cm⁻¹, with the largest move of an atom taken as 0.1 Å, the first-order changes of length include +0.07 Å for Pd–O (2.04 Å long) and −0.08 to 0.00 Å for Ag–O (2.28 to 2.64 Å long, and changing most at 2.64).", "With a least direct gap of only 1.13 eV in r²SCAN, the Raman strengths are rough, and in our test a gap of 1.2 eV gave ZnO the wrong strongest line. They grow fast as a gap narrows, so any error in the gap shows in them, and a laser of 2.33 eV that is near the real gap, or above it, gives other strengths, by resonance.", "A separate calculation of its harmonic spectrum, by frozen waves, found no imaginary mode at its own wavevectors."]}, "run_times": {"this_property": ["r²SCAN DFPT Γ-point phonons, permittivity and Born charges with their ground state (5 atoms, 320 k-points, further k-points of its own for the field's response): 39 s on 16 vCPUs (AMD EPYC).", "r²SCAN DFPT Γ-point phonons with their ground state (5 atoms, 1,296 k-points): 27 s on 16 vCPUs (AMD EPYC).", "r²SCAN DFPT Raman tensors and χ⁽²⁾ with their ground state (5 atoms, 135 k-points, 1,080-point k-mesh for the density and further k-points of its own for the field's response): 4.1 min on 16 vCPUs (Intel Xeon).", "Together these used 83 vCPU-minutes."]}}